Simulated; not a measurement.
{"formula": "MgIrZnSi", "space_group": "P-6m2", "property": "Bader charges", "method": {"name": "r²SCAN, with Bader's analysis of the density", "program": "our DFT code", "known_error": "In our tests on over 100 crystals, our DFT code's and VASP's mean charges of an element differed by 0.01 e in the median, and by about 0.3 e at most, in perchlorates, where our DFT code's match a calculation with all the electrons."}, "notes": ["Sites are numbered by element in the order of the structure's list, and are given only where an element's atoms differ by 0.05 e or more.", "A Bader charge is not an oxidation state: in a salt it's usually smaller, and in an alloy it also counts how the atoms share the space.", "Our own script averages the atoms' charges, and gives any maximum of the density on a bond between two like atoms of a non-metal or metalloid to those atoms.", "Electrons between the atoms, as in an electride, count as an atom's unless the density has a maximum there.", "The values leave out spin–orbit coupling."], "values": {"mean_charges_e": {"Mg": 1.62, "Ir": -2.64, "Zn": 0.17, "Si": 0.86}, "charges_of_unlike_sites_e": {"Ir1": -2.5, "Ir2": -2.79, "Si1": 1.09, "Si2": 0.62}, "mean_basin_volumes_Å3": {"Mg": 5.5, "Ir": 27.8, "Zn": 15.1, "Si": 13.7}}, "structure": {"cell": {"a": 4.102, "c": 8.519}, "sites": [["Mg", "2g", 0, 0, 0.3207], ["Ir", "1a", 0, 0, 0], ["Ir", "1d", "1/3", "2/3", 0.5], ["Zn", "2h", "1/3", "2/3", 0.1656], ["Si", "1e", "2/3", "1/3", 0], ["Si", "1f", "2/3", "1/3", 0.5]], "relaxed_in": "r²SCAN", "starting_structure": "a calculated one from the Open Quantum Materials Database"}, "ground_state": {"method": "r²SCAN", "program": "our DFT code", "energy_above_hull_meV_per_atom": 0, "magnetic_order": "none"}, "run_times": {"this_property": ["Our DFT code, r²SCAN single point with Bader charges (8 atoms, 864 k-points): 17 s on 4 vCPUs (AMD EPYC)."]}}